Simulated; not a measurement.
{"formula": "Co2Fe3Sb(PO4)6", "space_group": "P1", "property": "band gap", "method": {"name": "HSE06, without phonons or spin–orbit coupling, but for the values that name the coupling", "program": "dft", "known_error": "In our tests on 44 magnetic insulators of 3d metals, HSE06 missed the measured gap, mostly an edge of absorption, by 0.7 eV on average, and was usually too wide."}, "notes": ["The least direct gap is taken within one spin.", "Excitations within a partly filled d shell can absorb light far below this gap.", "That is with the moments along c, and is only an estimate, since a magnet's band edges may be other states in the two methods.", "Coordinates of k are in the reciprocal axes of the conventional cell.", "The remaining notes are on the crystal's structure and ground state.", "r²SCAN+U can choose the wrong magnetic order, or give one to a crystal that really has none.", "With a U, an order of the d orbitals can distort a crystal far more than it really does."], "caution": "The crystal's structure or ground state is in some doubt; see the notes after the results.", "values": {"band_gap_eV": 3.81, "gap_type": "between opposite spins", "valence_top_at": "zone-boundary point k = (0, 0.5, 0.5)", "conduction_bottom_at": "Γ", "least_direct_gap_eV": 3.91, "least_direct_gap_at": "zone-boundary point k = (0.5, 0.5, 0.5)", "band_gap_with_spin_orbit_eV": 3.79, "sizes_of_the_largest_moments_within_atomic_spheres_μB": {"Fe": 4.07, "Co": 2.69}}, "structure": {"cell": {"a": 8.481, "b": 8.482, "c": 8.484, "alpha": 60.72, "beta": 60.64, "gamma": 60.73}, "sites": [["Co", "1a", 0, 0, 0], ["Co", "1a", 0.4979, 0.4946, 0.4921], ["Fe", "1a", 0.144, 0.1443, 0.1446], ["Fe", "1a", 0.3546, 0.3542, 0.3559], ["Fe", "1a", 0.8567, 0.8558, 0.8565], ["Sb", "1a", 0.6425, 0.6425, 0.6432], ["P", "1a", 0.0469, 0.4523, 0.754], ["P", "1a", 0.2473, 0.958, 0.5457], ["P", "1a", 0.4524, 0.7538, 0.0476], ["P", "1a", 0.5463, 0.2469, 0.9591], ["P", "1a", 0.7539, 0.0471, 0.4538], ["P", "1a", 0.9593, 0.5459, 0.2471], ["O", "1a", 0.0579, 0.2557, 0.9101], ["O", "1a", 0.0927, 0.9365, 0.7435], ["O", "1a", 0.1095, 0.5041, 0.321], ["O", "1a", 0.1909, 0.9891, 0.387], ["O", "1a", 0.2381, 0.4434, 0.5887], ["O", "1a", 0.2551, 0.9087, 0.06], ["O", "1a", 0.3213, 0.1083, 0.504], ["O", "1a", 0.3876, 0.1899, 0.9906], ["O", "1a", 0.4145, 0.7543, 0.561], ["O", "1a", 0.444, 0.5885, 0.2391], ["O", "1a", 0.4913, 0.686, 0.8863], ["O", "1a", 0.5044, 0.3209, 0.1094], ["O", "1a", 0.5623, 0.4133, 0.7549], ["O", "1a", 0.5878, 0.2382, 0.446], ["O", "1a", 0.6096, 0.8221, 0.9976], ["O", "1a", 0.6863, 0.8854, 0.4932], ["O", "1a", 0.7443, 0.0924, 0.9376], ["O", "1a", 0.7552, 0.5623, 0.4138], ["O", "1a", 0.8217, 0.9981, 0.6108], ["O", "1a", 0.8851, 0.4914, 0.6868], ["O", "1a", 0.9089, 0.0597, 0.2568], ["O", "1a", 0.9387, 0.7435, 0.0921], ["O", "1a", 0.9899, 0.3874, 0.1907], ["O", "1a", 0.9971, 0.6096, 0.8221]], "relaxed_in": "r²SCAN+U (U = 2.3 eV on Co and 2.5 eV on Fe)", "starting_structure": "a calculated one from the Materials Project"}, "ground_state": {"method": "r²SCAN+U", "program": "dft", "energy_above_hull_meV_per_atom": 23, "band_gap_eV": 2.85, "band_gap_with_spin_orbit_eV": 2.83, "magnetic_order": "ferrimagnetic"}, "notes_on_the_results": {"notes": ["The valence top is in the minority spin, and the conduction bottom in the other.", "The gap with spin–orbit coupling is HSE06's, less the 0.02 eV that the coupling takes from the gap in r²SCAN+U on this structure.", "The remaining notes are on the crystal's structure and ground state.", "The crystal's structure is within 0.1 Å of space group R3.", "The crystal's relaxation began in space group R3 with 36 atoms in the primitive cell, and didn't keep that symmetry."]}, "run_times": {"this_property": ["HSE06 single point with band energies (36 atoms, 3×3×3 k-mesh, bands at 12 k-points, spin-polarised): 4.4 min on 32 vCPUs (AMD EPYC)."]}}